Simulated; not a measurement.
{"property": "capture of carriers at a defect's level", "host": "β-Si₃N₄", "formula": "Si3N4", "space_group": "P6_3/m", "defect": "O on a site of N next to P on a site of Si", "symbol": "O_N–P_Si", "level": "(0/-1)", "lies_on": "site 1 of N's 2 kinds (3 Si at a mean 1.73 Å in the crystal)", "series": ["Capture at the levels of O_N–P_Si in β-Si₃N₄", "Capture at the (0/-1) level of O_N in β-Si₃N₄, alone and with a neighbouring defect", "Capture at the (0/-1) level of P_Si in β-Si₃N₄, alone and with a neighbouring defect"], "method": "Every value is calculated by DFT, and not measured, in our plane-wave PAW DFT code. Each is under its method's name: the screened hybrid HSE06; DD-r²SCAN, which is r²SCAN with a share of 1/ε∞ = 0.248 of unscreened exact exchange; the middle-range hybrid HISS; or plain r²SCAN, whose gap is too narrow. The cell has 168 sites, on r²SCAN's lattice, with one mean-value k-point and smooth cutoffs centred on 510 eV (HSE06 and HISS) and 540 eV (DD-r²SCAN and r²SCAN). Each charge's start came from a search of many sites, shapes and spins in r²SCAN and HSE06, on an earlier build. HSE06 relaxed those starts. To find two states that a downhill path joins, one charge's structure is then given the other charge and relaxed. Each method relaxed both states at those spins, and followed each along the line through the minima, with closed shells kept unpolarised. Lower electronic states were searched for at both minima's structures, and not at the other points. The points take a looser SCF tolerance than the default, which moved a test's energy by under 0.2 meV. Where the carrier leaves its orbital on the defect, the difference of the two curves is extended as a straight line. Levels have Kumagai and Oba's correction (Phys. Rev. B 89, 195205), and count from that method's own band edges. The ions beyond the cell are added, as a second vibration that a point charge displaces, to the relaxation energies, Huang–Rhys factors, light, barriers and cross-sections. Cross-sections follow Alkauskas, Yan and Van de Walle (Phys. Rev. B 90, 075202), on each method's anharmonic curves. All take HSE06's electron–phonon coupling with the bands within 26 meV of the edge, uncorrected for the cell's charge, and a point charge's Sommerfeld factor at HSE06's harmonic mean mass. That analysis is by our own code. There is no spin–orbit coupling, dispersion term, vibrational entropy or narrowing of the gap by vibrations.", "lab_check": {"result": "This kind missed most of the marks that were set before it was compared with measurements. Only its levels passed. The figures are HSE06's, mostly for Si, Ge and GaN, and no gate oxide or silicon nitride was checked.", "levels": "Passed in HSE06 and DD-r²SCAN, and missed in the other two. 55 of 57 were found, and missed by 0.13 eV on average (10% of the gap), and by up to 0.67. DD-r²SCAN's missed by 0.13, HISS's by 0.18 and r²SCAN's by 0.28. Differences within a host missed by 0.14 eV, which is 90% of their mean size, though those over 0.2 eV had the right sign in 93% of pairs. The only three in oxides (Ga₂O₃ and ZnO) were all about 0.4 eV too shallow (34 to 71% of their depth). HSE06's gaps of GaN and AlN are 8% too narrow, and the other hybrids' 5 to 16% too wide. Oxides' gaps may be further off.", "relaxation_energies": "Missed. 20 were too large by 0.17 eV on average (53% of the measured mean), as an offset and not a factor, and the other hybrids' were larger still. In GaN about 0.07 eV of that comes from how the measured ones are defined. Changes within a host were good to 28%, and those over 0.1 eV had the right sign in 96% of pairs. Ten phonon energies were 37% too low, largely as they leave out the ions beyond the cell.", "light": "Missed. All 16 energies were too low, by 0.45 eV on average (17%; DD-r²SCAN's missed by 12% and HISS's by 11%) and by up to 1.3 in ZnO, though changes over 0.2 eV within a host all had the right sign. Ten widths in GaN were within 11% on average, but their order was unreliable.", "cross_sections": "Missed badly. 30 of 44 got a value. The 16 that release under three times their relaxation energy were off by a median factor of 10, and by up to 10⁵. The other 14 were off by a median factor of about 6,000, and by up to 10¹⁰ or more, nearly all too low, as were all 7 at attractive centres.", "barriers": "Missed. The cross-sections' own had a value for only 11, which missed by 0.02 eV on average, or as much as their size. Of the 16 classical barriers on the curves, 8 were under 0.1 eV, and the rest were 0.12 to 2.3 eV. So a high barrier or a small cross-section here doesn't show that the real capture is slow."}, "known_error": "A random sample, of 69 levels of 25 defects, was repeated in HSE06 in a cell about twice as large, at one k-point. In gaps over 2 eV the levels moved by 0.3% of the gap on average, the relaxation energies by 1.5% of their mean and the barriers by 5% of theirs. In narrower gaps those were 1.3%, 7% and 27%, the last mostly in a few cases. Cross-sections typically moved under twofold, but at worst by over 10⁵ (in Ge). By the later, fuller set of those repeats, about one in nine distances between the minima, and one in seven Huang–Rhys factors, moved by 10% or more. Searching 26 crossings in all coordinates changed their barriers by about 20% of their mean, and lowered 5 by over 0.1 eV. In a small cell, VASP's HSE06 repeated 172 sums of the two relaxation energies to 0.3% of their mean in the wider gaps, and to 0.5% in the narrower. In one more it ended in another electronic state, and was 55% higher. A barrier that rests on an extended curve is rough. Searching 61 defects again, with three times the random moves, found a lower state at 7 of their 183 stable charges (4%).", "definitions": "Q is the mass-weighted distance along the straight line from the higher charge's minimum (x = 0) to the lower's (x = 1). A charge's relaxation energy is its energy at the other's structure above its own minimum. Its phonon energy is from the cell's curvature along Q about that minimum, and its Huang–Rhys factor counts the phonons in its relaxation. A barrier on the curves is the least classical energy at which the two states meet, with the carrier at its band's edge. Tunnelling or a crossing off the line can make a real activation energy far lower, and a repulsive centre's field adds to it. Marcus's is (released − λ)²/4λ, for the mean relaxation energy λ, where the two are within twofold. A capture is inverted if it releases more than the final charge's relaxation energy. Light's energies are vertical ones, between the level and that band's edge. They're given where they lie in the gap and both charges keep the carrier on the defect, and don't show that it glows. A width is at half height, for a Gaussian. It takes one vibration along the line for all those in the cell, and so is narrower than they would give wherever soft and stiff ones both take part. A cross-section is for direct capture by many phonons alone, into one final structure, and is the coefficient over √(3kT/m), with the density-of-states mass. It leaves out capture through excited or hydrogen-like states, other vibrations, Auger capture and light, so a real one can be far larger. The carrier is taken to be in its band, though many oxides trap holes by themselves. A host's atom between the sites, with an empty site beside it, has sometimes just swung aside by about 1 Å, with its bonds whole. A small v is a vacancy.", "notes_with_values_in_HSE06_unless_they_name_another_method": ["Some of these results are doubtful; see the notes after them."], "band_gap_eV": {"HSE06": 5.77, "DD-r²SCAN": 6.95, "HISS": 6.62, "r²SCAN": 4.99}, "level_above_valence_band_eV": {"HSE06": 4.8, "DD-r²SCAN": 5.3, "HISS": 5.37, "r²SCAN": 4.06}, "distance_between_the_minima_u½Å": {"HSE06": 2.8, "DD-r²SCAN": 2.92, "HISS": 2.99, "r²SCAN": 2.76}, "longest_move_of_an_atom_Å": {"HSE06": 0.42, "DD-r²SCAN": 0.44, "HISS": 0.44, "r²SCAN": 0.42}, "part_of_each_relaxation_energy_from_ions_beyond_the_cell_eV": 0.21, "states": [{"charge": 0, "net_spin_μB": 0, "structure_in_HSE06": "One P lies between the sites, with 3 N at 1.72 to 1.77 Å. One O lies on a 3-fold site of N, with 2 Si at 1.63 to 1.64 Å. A 4-fold site of Si is empty, 1.41 Å from the P and 1.95 Å from the O. Those two atoms are 3.35 Å apart.", "relaxation_energy_eV": {"HSE06": 2.1, "DD-r²SCAN": 2.22, "HISS": 2.36, "r²SCAN": 1.98}, "phonon_energy_meV": {"HSE06": 69, "DD-r²SCAN": 70, "HISS": 72, "r²SCAN": 67}, "Huang_Rhys_factor": {"HSE06": 29.0, "DD-r²SCAN": 30.0, "HISS": 31.0, "r²SCAN": 28.0}}, {"charge": -1, "net_spin_μB": 1, "structure_in_HSE06": "One P lies between the sites, with 2 N at 1.74 to 1.76 Å. One O lies on a 3-fold site of N, with 2 Si at 1.63 Å. A 4-fold site of Si is empty, 1.67 Å from the P and 1.95 Å from the O. Those two atoms are 3.57 Å apart.", "relaxation_is_a_rough_one_from_an_extended_curve_in": "HSE06, DD-r²SCAN, HISS and r²SCAN", "relaxation_energy_eV": {"HSE06": 1.59, "DD-r²SCAN": 1.82, "HISS": 1.86, "r²SCAN": 1.56}, "phonon_energy_meV": {"HSE06": 38, "DD-r²SCAN": 38, "HISS": 38, "r²SCAN": 38}, "Huang_Rhys_factor": {"HSE06": 38.0, "DD-r²SCAN": 44.0, "HISS": 45.0, "r²SCAN": 37.0}}], "electron_capture": {"reaction": "O_N–P_Si(0) + e⁻ → O_N–P_Si(-1)", "centre": "neutral", "energy_released_eV": {"HSE06": 0.97, "DD-r²SCAN": 1.65, "HISS": 1.25, "r²SCAN": 0.92}, "barrier_rests_on_an_extended_curve_in": "HSE06, DD-r²SCAN, HISS and r²SCAN", "barrier_on_the_curves_eV": {"DD-r²SCAN": 0.01, "HISS": 0.08}, "Marcus's_barrier_eV": {"HSE06": 0.1, "DD-r²SCAN": 0.02, "HISS": 0.09, "r²SCAN": 0.1}, "absorbed_light_that_frees_the_carrier_eV": {"HSE06": 3.07, "DD-r²SCAN": 3.87, "HISS": 3.61, "r²SCAN": 2.9}, "direct_multiphonon_cross_section_at_300_K_cm²": {"HSE06": 6.5e-16, "DD-r²SCAN": 9.6e-15, "HISS": 1.1e-15, "r²SCAN": 5.2e-16}, "its_range_among_the_hybrids_in_decades": 1.2, "in_HSE06": {"coupling_eV_per_u½Å": 0.029, "coupling_taken_at": "O_N–P_Si(-1)", "Sommerfeld_factor_at_300_K": 1.0, "coefficient_at_300_K_cm³_per_s": 9e-09, "cross_section_cm²": {"150 K": 6.2e-16, "450 K": 8.1e-16}, "its_activation_energy_near_300_K_eV": 0.01}}, "hole_capture": {"reaction": "O_N–P_Si(-1) + h⁺ → O_N–P_Si(0)", "centre": "attractive", "energy_released_eV": {"HSE06": 4.8, "DD-r²SCAN": 5.3, "HISS": 5.37, "r²SCAN": 4.06}, "barrier_on_the_curves_eV": {"DD-r²SCAN": "not found, as too few points count", "HISS": "over 2.5"}, "Marcus's_barrier_eV": {"HSE06": 1.18, "DD-r²SCAN": 1.33, "HISS": 1.26, "r²SCAN": 0.74}, "emitted_light_eV": {"HSE06": 2.7, "DD-r²SCAN": 3.08, "HISS": 3.02, "r²SCAN": 2.09}, "its_width_at_0_K_eV": {"HSE06": 0.67, "DD-r²SCAN": 0.67, "HISS": 0.67, "r²SCAN": 0.65}, "doubts_on_the_cross_section": "An attractive centre often captures much faster through its hydrogen-like states.", "direct_multiphonon_cross_section_at_300_K_cm²": {"HSE06": "under 1e-24", "HISS": "under 1e-24", "r²SCAN": 1.8e-21}, "in_HSE06": {"coupling_eV_per_u½Å": 0.042, "coupling_taken_at": "O_N–P_Si(-1)", "Sommerfeld_factor_at_300_K": 21.0}}, "agreement_between_methods": {"the_level_lies": {"in the gap's upper half": "HSE06, DD-r²SCAN, HISS and r²SCAN"}, "the_lower_barrier_on_the_curves_is": {"the electron's": "HSE06, HISS and r²SCAN"}, "the_electron's_capture_is": {"not inverted": "HSE06, DD-r²SCAN, HISS and r²SCAN"}, "the_hole's_capture_is": {"inverted": "HSE06, DD-r²SCAN, HISS and r²SCAN"}, "range_of_λ_among_the_hybrids_as_percent_of_its_mean": 13}, "atoms_in_HSE06": {"orbital_that_takes_the_carrier": "By Löwdin's projections at x = 0.5 and one k-point, which can make like atoms differ, it has 52% on P1 (mostly p) and 15% on N2 (mostly p), and 3% on the half of the atoms that is furthest from the defect.", "bonds_and_near_distances_that_change_most_Å_from_0_to_-1": ["N2–P1 1.766 → 2.451", "N2–Si4 1.747 → 1.642", "Si3–N2 1.749 → 1.647", "Si3–N4 1.742 → 1.776", "N7–Si7 1.745 → 1.713", "N6–Si4 1.733 → 1.764"], "columns": "atom | place at x = 0, in Å from the defect's middle | move to x = 1, in Å | moments at x = 0 and 1, in μB | Bader charges likewise", "nearest_atoms": ["P1 | 1.39 0.76 0.00 | 0.10 0.24 -0.33 | 0.00 0.50 | 2.06 1.34", "O1 | -1.59 -0.76 0.00 | -0.01 0.00 -0.01 | 0.00 0.00 | -1.68 -1.68", "Si1 | -2.80 0.34 0.00 | 0.00 0.00 0.01 | 0.00 0.00 | 3.23 3.23", "Si2 | -1.63 -2.39 0.00 | 0.01 0.00 0.01 | 0.00 0.00 | 3.23 3.23", "N1 | -0.02 1.75 0.00 | 0.00 0.04 -0.03 | 0.00 0.05 | -2.30 -2.33", "N2 | 1.18 -0.31 1.39 | -0.08 -0.23 0.15 | 0.00 0.09 | -2.27 -2.23", "N3 | 1.18 -0.31 -1.39 | 0.00 -0.01 -0.06 | 0.00 0.06 | -2.27 -2.27", "N4 | 3.52 -0.76 0.00 | -0.01 -0.01 0.01 | 0.00 0.01 | -2.37 -2.38", "Si3 | 2.68 -1.19 1.47 | -0.07 0.01 0.02 | 0.00 0.01 | 3.19 3.18", "Si4 | 0.23 0.03 2.82 | 0.02 -0.06 0.03 | 0.00 0.02 | 3.18 3.18", "Si5 | 0.23 0.03 -2.82 | 0.00 0.01 -0.03 | 0.00 0.02 | 3.18 3.18", "Si6 | -0.04 2.72 -1.46 | 0.01 0.02 -0.02 | 0.00 0.06 | 3.19 3.18", "N5 | 1.38 3.71 -1.46 | -0.04 0.09 -0.01 | 0.00 0.03 | -2.39 -2.40", "N6 | 0.00 1.75 2.89 | 0.01 -0.03 0.01 | 0.00 0.00 | -2.39 -2.39", "N7 | 1.05 -0.43 4.31 | -0.01 -0.01 0.07 | 0.00 0.00 | -2.38 -2.40", "Si7 | 0.21 0.00 5.77 | 0.00 0.00 0.03 | 0.00 0.00 | 3.19 3.19"]}, "curves_in_HSE06": {"columns": "x | Q in u½Å | the cell's energy in eV above its own minimum, of O_N–P_Si(0) | of O_N–P_Si(-1). Brackets mark a point that the curve leaves out, as one charge's electrons are changing their state there or before it, and a dash one that wasn't obtained.", "points": ["-0.56 | -1.56 | 2.672 | (3.995)", "-0.45 | -1.25 | 1.458 | (2.764)", "-0.32 | -0.90 | 0.636 | (1.916)", "-0.22 | -0.62 | 0.264 | (1.518)", "0.00 | 0.00 | 0.000 | (1.184)", "0.25 | 0.70 | 0.204 | 0.756", "0.50 | 1.40 | 0.658 | 0.344", "0.75 | 2.10 | 1.239 | 0.085", "1.00 | 2.80 | 1.894 | 0.000", "1.32 | 3.69 | 2.804 | 0.129", "1.69 | 4.74 | 3.953 | 0.583", "2.09 | 5.85 | 5.270 | 1.388", "2.51 | 7.04 | (6.806) | 2.588"]}, "host_crystal": {"primitive_cell_Å": ["0.0000 0.0000 -2.9061", "3.8027 -6.5865 0.0000", "-7.6055 0.0000 0.0000"], "supercell_matrix": [[0, 2, 1], [0, 1, -1], [-4, -1, 0]], "nearest_image_Å": 13.2, "means_over_directions_in_r²SCAN": {"optical_permittivity": 4.02, "static_permittivity": 7.75, "mean_longitudinal_optical_phonon_meV": 130}, "masses_of_one_band_and_valley_in_HSE06": {"electron": {"density_of_states": 0.71, "harmonic_mean": 0.47}, "hole": {"density_of_states": 1.0, "harmonic_mean": 0.96}}}, "notes_on_the_results": {"notes_with_values_in_HSE06_unless_they_name_another_method": ["In O_N–P_Si(0), P has left its site.", "In O_N–P_Si(-1), P has left its site.", "O_N–P_Si(-1) is never the lowest charge (a negative U), by at least 0.28 eV: 0 and -2 are equal at 4.52 eV from the valence band's edge."]}, "run_times": ["HSE06 relaxation and search for lower electronic states in our DFT code, 3 runs (168 atoms): 16 to 25 s each on one H100.", "HSE06 in our DFT code: both charges' relaxations, the points of both curves, and the searches for lower electronic states (168 atoms): 158 s on one H100.", "HSE06 relaxation of the perfect supercell, and band edges in the primitive cell, in our DFT code (168 atoms): 12 s on one H200.", "HSE06 electron–phonon couplings with the band edges in our DFT code (168 atoms): 128 s on one H100.", "DD-r²SCAN in our DFT code: both charges' relaxations, the points of both curves, and the searches for lower electronic states (168 atoms): 202 s on one H100.", "DD-r²SCAN relaxation of the perfect supercell, and band edges in the primitive cell, in our DFT code (168 atoms): 16 s on one H200.", "HISS in our DFT code: both charges' relaxations, the points of both curves, and the searches for lower electronic states (168 atoms): 197 s on one H100.", "HISS relaxation of the perfect supercell, and band edges in the primitive cell, in our DFT code (168 atoms): 27 s on one H200.", "r²SCAN in our DFT code: both charges' relaxations, the points of both curves, and the searches for lower electronic states (168 atoms): 600 s on 32 vCPUs (Intel Xeon 6975P-C).", "r²SCAN relaxation of the perfect supercell, and band edges in the primitive cell, in our DFT code (168 atoms): 9 s on 32 vCPUs (AMD EPYC)."]}